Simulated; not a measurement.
{"molecule": "Pt(OH)(Me-amd)", "what": "The cross section and rate for the ionisation of (N,N'-dimethylacetamidinato)(hydroxo)platinum by electrons, with its polarisability, in the gas", "formula": "C4H10N2OPt", "ligands": {"OH": "hydroxo", "Me-amd": "N,N'-dimethylacetamidinato"}, "about": "Each species is calculated as one molecule in vacuum, in its lowest form found. Molecules are chosen to fill series, and some have never been made.", "series": ["The ions of M(OH)(Me-amd), in the gas", "The ions of Pt(OH)X, in the gas"], "method": {"structure": "The lowest form found of the neutral, a singlet, from starts that the learned potential OrbMol-v2 proposed. It was relaxed in ωB97X-D3(BJ), in PySCF.", "cross_section": "The binary-encounter-Bethe (BEB) model of Kim and Rudd (Phys. Rev. A 50, 3954), a formula with no fitted constant, on the binding and kinetic energies of Hartree–Fock orbitals from PySCF 2.15.1. Those are in def2-TZVP. The level with the largest share (96%) of the orbital that ωB97X-D3(BJ)'s ion lacks is moved to ωB97M-V's vertical ionisation energy, as is any that lies above that, and the others keep Hartree–Fock's energies, which are often too deep. The rates depend strongly on those levels, so they're rougher than the peak. It's the total over all the ions that a collision gives, but leaves out excitation followed by autoionisation. Orbitals of like energies are listed together. Atoms beyond Ne have that basis uncontracted, and SBKJC core potentials, after Huo and Kim (Chem. Phys. Lett. 319, 576). Ionisation from those cores is left out.", "on_G₀W₀'s_levels": "The same sum, on ωB97X-D3(BJ)'s orbitals in that basis, with their binding energies from PySCF's G₀W₀ (density-fitted, by analytic continuation), and with no level moved. Each estimates a band of the photoelectron spectrum, without spin–orbit coupling, though beyond about 20 eV a real band often breaks up into satellites. Levels that DFT puts deeper than 40 eV only keep DFT's energies, and are marked so. A level's make-up is Löwdin's, in the free atoms' orbitals.", "dipole_and_polarisability": "ωB97M-V without its VV10 term, in PySCF, with all electrons in x2c-TZVPPall and diffuse functions. The polarisability is the electronic part alone, from the dipole in small static fields."}, "checks_against_measurements": ["On 1 measured peak cross section of a transition metal's compound, BEB on Hartree–Fock's levels is off by 0.30 Å² (2.0%), but that is too few to judge. BEB on G₀W₀'s levels is off by 9.7%.", "The rates, and the cross sections away from the peak, aren't checked.", "On 23 measured first photoelectron bands of transition metals' compounds (mostly closed shells), G₀W₀ is off by a mean of 0.25 eV (2.6%) and at most 0.7 eV, which passes the limit of 5% that was set beforehand. Their deeper levels aren't checked.", "On 16 measured polarisabilities (of hydrides, halides, three metallocenes and OsO4), ωB97M-V is off by a mean of 0.31 Å³ (3.6%), which passes the limit of 6% that was set beforehand, as do its trends. It had no case like this one, so this counts as unchecked."], "vertical_ionisation_energy_eV": {"ωB97M-V": 7.76, "PBE0-D3(BJ)": 7.58, "r²SCAN-D4": 7.39, "B2GP-PLYP-D3(BJ)": 7.92}, "Hartree–Fock_orbitals_[binding_eV,kinetic_eV,electrons]": [[8.9, 51.5, 2, "moved to the ionisation energy"], [9.5, 52.2, 2], [10.2, 64.7, 2], [10.8, 62.9, 2], [11.8, 56.4, 4], [12.8, 49.7, 2], [13.5, 41.9, 2], [13.8, 45.6, 2], [14.5, 51.0, 2], [15.3, 40.3, 2], [15.6, 30.5, 2], [16.1, 27.8, 4], [16.1, 30.6, 2], [16.9, 49.7, 2], [17.7, 28.7, 2], [18.6, 34.2, 2], [18.6, 38.5, 2], [20.1, 41.7, 2], [24.3, 42.3, 2], [26.7, 38.0, 2], [27.9, 38.6, 2], [31.8, 50.8, 2], [33.9, 72.9, 2], [35.4, 50.1, 2], [70.7, 64.0, 6], [120.8, 49.1, 2], [307.0, 435.9, 8], [423.5, 601.8, 4], [558.0, 794.5, 2]], "BEB_cross_section_Å²": {"8 eV": 0.0394, "10 eV": 0.454, "12 eV": 1.26, "15 eV": 3.09, "20 eV": 7.23, "30 eV": 13.9, "50 eV": 19.8, "70 eV": 21.3, "100 eV": 21.2, "200 eV": 17.3, "500 eV": 10.4, "1000 eV": 6.4}, "its_peak": {"eV": 80, "Å²": 21.5}, "BEB_rate_coefficient_for_Maxwellian_electrons_m³_per_s": {"kT = 2 eV": {"value": 7.1e-16, "with_the_methods'_highest_and_lowest_ionisation_energies": [6.7e-16, 8.3e-16]}, "kT = 3 eV": {"value": 4.8e-15, "with_the_methods'_highest_and_lowest_ionisation_energies": [4.6e-15, 5.2e-15]}, "kT = 5 eV": {"value": 2.8e-14, "with_the_methods'_highest_and_lowest_ionisation_energies": [2.8e-14, 2.9e-14]}, "kT = 10 eV": {"value": 1.4e-13, "with_the_methods'_highest_and_lowest_ionisation_energies": [1.4e-13, 1.5e-13]}}, "on_G₀W₀'s_levels": {"G₀W₀_levels_[binding_eV,kinetic_eV,electrons,make-up]": [[7.8, 56.5, 2, "55% N 2p, 33% Pt 5d"], [8.1, 55.2, 2, "55% Pt 5d, 20% O 2p"], [8.4, 60.8, 2, "73% Pt 5d"], [8.8, 63.5, 2, "72% Pt 5d"], [9.7, 55.4, 2, "64% Pt 5d, 22% N 2p"], [10.4, 55.5, 2, "60% O 2p, 20% N 2p"], [11.2, 51.1, 2, "27% N 2p, 24% Pt 5d"], [12.2, 45.8, 2, "27% C 2p, 24% O 2p"], [12.6, 45.6, 2, "26% Pt 5d, 24% C 2p"], [13.0, 43.8, 2, "25% C 2p, 22% Pt 5d"], [14.1, 43.1, 2, "44% C 2p, 32% N 2p"], [14.6, 31.1, 2, "54% C 2p, 34% H 1s"], [15.0, 31.3, 2, "55% C 2p, 28% H 1s"], [15.1, 28.5, 4, "55% C 2p, 31% H 1s"], [15.3, 51.3, 2, "56% O 2p"], [16.1, 28.6, 2, "51% C 2p, 26% N 2p"], [16.9, 34.8, 2, "43% C 2p, 30% N 2p"], [16.9, 38.6, 2, "40% C 2p, 25% N 2p"], [18.0, 42.3, 2, "33% C 2p, 21% N 2p"], [21.6, 43.9, 2, "31% C 2s, 29% H 1s"], [23.6, 38.9, 2, "39% C 2s, 24% H 1s"], [24.4, 40.0, 2, "50% C 2s, 24% H 1s"], [27.1, 51.6, 2, "45% N 2s, 23% C 2p"], [29.0, 73.8, 2, "75% O 2s"], [30.0, 50.8, 2, "42% N 2s, 30% C 2s"], [62.4, 64.6, 4, "100% Pt 5p", "DFT's"], [63.4, 64.3, 2, "98% Pt 5p", "DFT's"], [108.7, 50.3, 2, "98% Pt 5s", "DFT's"], [280.9, 435.5, 8, "99% C 1s", "DFT's"], [392.6, 601.3, 4, "100% N 1s", "DFT's"], [522.0, 793.9, 2, "100% O 1s", "DFT's"]], "BEB_cross_section_Å²": {"8 eV": 0.0308, "10 eV": 1.03, "12 eV": 2.52, "15 eV": 5.18, "20 eV": 10.5, "30 eV": 18.1, "50 eV": 24.3, "70 eV": 25.7, "100 eV": 25.2, "200 eV": 20.3, "500 eV": 12.1, "1000 eV": 7.35}, "its_peak": {"eV": 76, "Å²": 25.8}, "BEB_rate_coefficient_for_Maxwellian_electrons_m³_per_s": {"kT = 2 eV": 1.3e-15, "kT = 3 eV": 8e-15, "kT = 5 eV": 4.2e-14, "kT = 10 eV": 1.9e-13}, "agreement": "Its first level, at 7.80 eV, is within 1% of ωB97M-V's vertical ionisation energy without its spin–orbit shift. Its peak is 20% above that on Hartree–Fock's levels, and its rate at kT = 3 eV is 68% above theirs."}, "in_ωB97M-V": {"dipole_moment_D": 5.23, "mean_polarisability_Å³": 16.2}, "atoms_in_ωB97X-D3(BJ)_Å": "Pt 0.000 0.000 0.000; O 1.069 -0.451 -1.524; H 2.012 -0.423 -1.313; C -1.894 -1.168 2.300; N -1.231 -0.091 1.617; C -1.558 1.175 1.569; C -2.663 1.892 2.281; N -0.702 1.725 0.699; C -0.940 2.923 -0.069; H -2.577 -0.795 3.080; H -2.478 -1.779 1.590; H -1.151 -1.826 2.778; H -2.989 1.336 3.170; H -3.528 2.012 1.608; H -2.329 2.892 2.591; H -1.335 3.722 0.581; H -1.651 2.758 -0.898; H 0.010 3.273 -0.496", "run_times": ["ωB97X-D3(BJ) relaxations of a neutral species, with its vibrations, and its single points in four functionals and with spin–orbit coupling, and its ions at that structure, its Hartree–Fock orbitals and its dipole in small fields, in PySCF (18 atoms): 1,362 s on 8 vCPUs (AMD EPYC).", "ωB97X-D3(BJ) single points of a neutral and its cation, with the neutral's Hartree–Fock orbitals and G0W0 levels, in PySCF (18 atoms): 103 s on 8 vCPUs (Intel Xeon)."]}